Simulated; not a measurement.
{"formula": "(NH4)2PtCl6", "space_group": "Fm-3m", "property": "orbital make-up of the electronic states", "method": {"name": "r²SCAN+rVV10, with Löwdin's projections of the states", "program": "our DFT code", "known_error": "In our tests on 61 crystals, our DFT code and VASP agreed within 0.05 eV on a centre and 1 point on a share nine times in ten, but another choice of orbitals often changes a share by 10 to 60% of itself, and typically moves a centre by 0.1 eV, or by 0.3 for an early metal's d and 0.7 for a metal's p."}, "notes": ["Our DFT code projects the states on free atoms' orbitals, made orthogonal by Löwdin's method, and our own script averages over energy, so counts and shares are approximate.", "A shell's centre is the mean energy of the middle 80% of its filled states, over all its element's atoms, and its marks are the means around their 10% and 90% points. Its count includes its share of the bonds, so a formally empty shell has one too.", "What a shell has below the lowest energy that is counted, as in the 2s bands of N, O and F, is left out, so its count can be short.", "Energies are from the valence-band top, and states are counted down to −12 eV. A shell may have gaps between its marks, so its centre is a mean and needn't be a level. Weight in a distant band can pull a mark far out, and the centre too.", "The shares of the highest filled and the lowest empty state are means over any states that are degenerate with them. Those within 0.3 eV can differ, since a flatter band nearby can outweigh that state.", "The rest of the states lies in shells that aren't named, such as most elements' outer s, or in no orbital, as between the atoms. Most metals' empty p shells aren't projected on, so their neighbours' counts and shares take in part of that weight.", "These states are calculated without spin–orbit coupling, which would split Pt 5d.", "The remaining notes are on the crystal's structure and ground state.", "With spin–orbit coupling a gap in r²SCAN+rVV10 is usually too narrow, so it needn't be nearer the real one than the gap without."], "caution": "The crystal's structure or ground state is in some doubt; see the notes after the results.", "structure": {"cell": {"a": 9.724}, "sites": [["N", "8c", 0.25, 0.25, 0.25], ["H", "32f", 0.3108, 0.3108, 0.3108], ["Pt", "4a", 0, 0, 0], ["Cl", "24e", 0.2397, 0, 0]], "relaxed_in": "r²SCAN+rVV10", "starting_structure": "a calculated one from the Open Quantum Materials Database"}, "values": {"filled_shells": {"N 2p": {"electrons_per_atom": 4.2, "centre_eV": -7.58, "lower_mark_eV": -7.6, "upper_mark_eV": -7.4}, "H 1s": {"electrons_per_atom": 0.4, "centre_eV": -7.58, "lower_mark_eV": -7.6, "upper_mark_eV": -6.9}, "Pt 5d": {"electrons_per_atom": 8.0, "centre_eV": -3.26, "lower_mark_eV": -4.8, "upper_mark_eV": -0.2}, "Cl 3p": {"electrons_per_atom": 5.4, "centre_eV": -1.68, "lower_mark_eV": -4.4, "upper_mark_eV": -0.3}}, "shares_within_0.3_eV_of_the_valence_band_top_percent": {"Cl 3p": 72, "Pt 5d": 27, "the rest": 1}, "shares_within_0.3_eV_of_the_conduction_band_bottom_percent": {"Cl 3p": 51, "Pt 5d": 41, "the rest": 8}, "shares_of_the_highest_filled_state_percent": {"Cl 3p": 64, "Pt 5d": 35, "the rest": 1}, "shares_of_the_lowest_empty_state_percent": {"Cl 3p": 48, "Pt 5d": 43, "the rest": 9}}, "ground_state": {"method": "r²SCAN+rVV10", "program": "our DFT code", "energy_above_hull_meV_per_atom": 5, "magnetic_order": "none"}, "notes_on_the_results": {"notes": ["The remaining notes are on the crystal's structure and ground state.", "The crystal lies 5 meV per atom above another structure of this formula, one built by analogy with a form of N₂H₈PdCl₆, in space group P2_1/c.", "In our tests on crystals of molecules, so narrow a gap in r²SCAN+rVV10 was typically 25 to 40% narrower than HSE06's."]}, "run_times": {"this_property": ["Our DFT code, r²SCAN+rVV10 single point with density of states (17 atoms, 5×5×5 k-mesh, 10×10×10 k-mesh for the density of states): 9 s on 16 vCPUs (AMD EPYC)."]}}